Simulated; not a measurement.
{"formula": "Ba3Pt7Cu2", "space_group": "R-3m", "property": "electric field gradients and quadrupole couplings", "method": {"name": "r²SCAN", "program": "dft", "known_error": "These runs use's own PAW data, which differ from the ground state's."}, "notes": ["The gradients are for atoms at rest. Vzz is the tensor's principal value of largest size. A coupling is the size of eQVzz/h, for the isotope's tabulated quadrupole moment Q (Stone, IAEA, INDC(NDS)-0833, 2021). A site's number counts its element's sites in the structure's order.", "Spin–orbit coupling is left out, which can move the gradients at and beside Pt. In our tests it moved some heavy elements' by next to nothing, and Bi's in Bi₂Se₃ by over half."], "caution": "Some of these results are doubtful; see the notes after them.", "values": {"sites": {"Ba1": {"Vzz_1e21_V_per_m2": 11.2, "asymmetry": 0.0, "isotope": "137Ba", "quadrupole_coupling_size_MHz": 63.9, "highest_NQR_line_MHz": 31.9}, "Ba2": {"Vzz_1e21_V_per_m2": -0.41, "asymmetry": 0.0, "isotope": "137Ba", "quadrupole_coupling_size_MHz": 2.33, "highest_NQR_line_MHz": 1.17}, "Pt1": {"Vzz_1e21_V_per_m2": -27.9, "asymmetry": 0.0, "Vzz_axis": "along c"}, "Pt2": {"Vzz_1e21_V_per_m2": -27.9, "asymmetry": 0.49, "Vzz_axis": "at 42° to its shortest bond (to Cu)"}, "Cu": {"Vzz_1e21_V_per_m2": -5.05, "asymmetry": 0.0, "isotope": "63Cu", "quadrupole_coupling_size_MHz": 26.9, "highest_NQR_line_MHz": 13.4}}}, "structure": {"cell": {"a": 5.578, "c": 26.3}, "sites": [["Ba", "3a", 0, 0, 0], ["Ba", "6c", 0, 0, 0.1405], ["Pt", "3b", 0, 0, 0.5], ["Pt", "18h", 0.1668, 0.8332, 0.4112], ["Cu", "6c", 0, 0, 0.3328]], "relaxed_in": "r²SCAN", "starting_structure": "a calculated one from the Alexandria database"}, "ground_state": {"method": "r²SCAN", "program": "dft", "energy_above_hull_meV_per_atom": 9, "magnetic_order": "none"}, "notes_on_the_results": {"notes": ["By Löwdin's projections in the DFT code, Pt1's d orbitals hold 9.09 electrons, and dxy + dx²−y² − (dxz + dyz)/2 − dz² is +0.16, with z along the axis of Vzz; Pt2's d orbitals hold 9.10 electrons, and dxy + dx²−y² − (dxz + dyz)/2 − dz² is +0.16, with z along the axis of Vzz. These counts move charge from anions to cations, so they compare only between sites with like neighbours, and to about 0.03 electron. A positive imbalance makes Vzz more positive, but uneven p orbitals, which aren't counted, often outweigh it.", "The gradient at Pt1 and Pt2 is what is left of large parts that cancel.", "At Ba1, Ba2 and Cu, a coarser mesh of k-points may change the gradient by up to a quarter, or by 0.04 × 10²¹ V/m² where it is small.", "We haven't compared a gradient at Pt1 and Pt2 with measurement, so the known error doesn't cover it."]}, "run_times": {"this_property": ["r²SCAN single point with electric field gradients (12 atoms, 864 k-points): 4.0 min on 4 vCPUs (Intel Xeon).", "r²SCAN single point with electric field gradients on a coarser k-mesh as a check (12 atoms, 392 k-points): 26 s on 4 vCPUs (Intel Xeon).", "r²SCAN single point (12 atoms, 392 k-points): 36 s on 4 vCPUs (AMD EPYC).", "Together these used 20 vCPU-minutes."]}}